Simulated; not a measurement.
{"formula": "Cu3TaTeSe3", "space_group": "R3m", "property": "band gap", "method": {"name": "HSE06, without phonons or spin–orbit coupling, but for the values that name the coupling", "program": "dft", "known_error": "In our tests on nine compounds of Cu with an early transition metal, HSE06 was usually too wide, by 0.3 eV on average, and in two such oxides of Ag it was within 0.25."}, "notes": ["The change that spin–orbit coupling makes to the gap is from HSE06 made self-consistent with it.", "Coordinates of k are in the reciprocal axes of the conventional cell."], "values": {"band_gap_eV": 2.18, "gap_type": "indirect", "valence_top_at": "zone-boundary point k = (0, 1, 0.5)", "conduction_bottom_at": "zone-boundary point k = (0.5, 0, 0.5)", "least_direct_gap_eV": 2.78, "least_direct_gap_at": "zone-boundary point k = (0.5, 0, 0.5)", "band_gap_with_spin_orbit_eV": 2.07, "least_direct_gap_with_spin_orbit_eV": 2.76}, "structure": {"cell": {"a": 8.197, "c": 9.766}, "sites": [["Cu", "9b", 0.1654, 0.8346, 0], ["Ta", "3a", 0, 0, 0.1674], ["Te", "3a", 0, 0, 0.4388], ["Se", "9b", 0.1716, 0.8284, 0.7498]], "relaxed_in": "r²SCAN", "starting_structure": "a guess, made by putting other elements into another crystal's structure, and relaxing or resizing it with learned potentials"}, "ground_state": {"method": "r²SCAN", "program": "dft", "energy_above_hull_meV_per_atom": 0, "band_gap_eV": 1.58, "band_gap_with_spin_orbit_eV": 1.5, "magnetic_order": "none"}, "run_times": {"this_property": ["HSE06 single point with band energies, 2 runs (8 atoms): 18 s (3×3×3 k-mesh, bands at 2 k-points) and 36 s (54 k-points, bands at 3 k-points) on 16 vCPUs (AMD EPYC).", "HSE06+SOC single point with band energies (8 atoms, 3×3×3 k-mesh, bands at 2 k-points): 2.4 min on 16 vCPUs (AMD EPYC).", "Together these used 52 vCPU-minutes."]}}